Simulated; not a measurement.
{"formula": "MgNiRh4Ga2", "space_group": "P4/mmm", "property": "electric field gradients and quadrupole couplings", "method": {"name": "r²SCAN", "program": "our DFT code", "known_error": "In our tests on 74 crystals, none a known magnet or with a U, 83 quadrupole couplings lay typically 10% from the measured ones, but small ones can be far off, and in four salts with nearly degenerate d orbitals Fe's Mössbauer splittings were mostly 1.6 to 3 times too large."}, "notes": ["The gradients are for atoms at rest. Vzz is the tensor's principal value of largest size. A coupling is the size of eQVzz/h, for the isotope's tabulated quadrupole moment Q (Stone, IAEA, INDC(NDS)-0833, 2021). A site's number counts its element's sites in the structure's order.", "The gradient at Ni is less sure than the known error says. In our repeats of gradients over 0.3 × 10²¹ V/m² that passed our other checks, our DFT code's and VASP's sizes differed by over a quarter at 17 of 48 sites of Ni and 12 of 44 of Ir, against 4% of all others.", "The gradients are those of the magnetic state, whose order, uneven filling of the orbitals or slight distortion can give a site a gradient or an asymmetry that the structure's symmetry forbids. Where it makes a site's atoms differ, the largest is given. An NQR line leaves out the hyperfine field of that order, which would split it.", "The remaining notes are on the crystal's structure and ground state.", "r²SCAN can give a metal moments that are too large, or that the real one lacks, and can choose the wrong order."], "caution": "Some of these results are doubtful; see the notes after them.", "structure": {"cell": {"a": 4.233, "c": 5.991}, "sites": [["Mg", "1a", 0, 0, 0], ["Ni", "1d", 0.5, 0.5, 0.5], ["Rh", "4i", 0, 0.5, 0.2589], ["Ga", "1b", 0, 0, 0.5], ["Ga", "1c", 0.5, 0.5, 0]], "relaxed_in": "r²SCAN", "starting_structure": "a calculated one from the Open Quantum Materials Database"}, "values": {"sites": {"Mg": {"Vzz_1e21_V_per_m2": -0.09, "asymmetry": 0.0, "isotope": "25Mg", "quadrupole_coupling_size_MHz": 0.44, "highest_NQR_line_MHz": 0.132}, "Ni": {"Vzz_1e21_V_per_m2": 1.76, "asymmetry": 0.0, "isotope": "61Ni", "quadrupole_coupling_size_MHz": 6.91, "highest_NQR_line_MHz": 3.45}, "Rh": {"Vzz_1e21_V_per_m2": 1.07, "asymmetry": 0.52}, "Ga1": {"Vzz_1e21_V_per_m2": -0.83, "asymmetry": 0.0, "Vzz_axis": "along c", "isotope": "69Ga", "quadrupole_coupling_size_MHz": 3.43, "highest_NQR_line_MHz": 1.72}, "Ga2": {"Vzz_1e21_V_per_m2": 0.95, "asymmetry": 0.0, "Vzz_axis": "along c", "isotope": "69Ga", "quadrupole_coupling_size_MHz": 3.91, "highest_NQR_line_MHz": 1.96}}}, "ground_state": {"method": "r²SCAN", "program": "our DFT code", "energy_above_hull_meV_per_atom": 6, "magnetic_order": "ferromagnetic"}, "notes_on_the_results": {"notes": ["By Löwdin's projections, Ga1's p orbital along the axis of Vzz holds 0.84 electrons, and the two across it 0.80 each on average; Ga2's p orbital along the axis of Vzz holds 0.82 electrons, and the two across it 0.87 each on average. These counts move charge from anions to cations, so they compare only between sites with like neighbours, and to about 0.03 electron. In our tests an imbalance of under 0.2 electron followed the gradient poorly.", "At Mg, Ni and Rh, a coarser mesh of k-points may change the gradient by up to a quarter, or by 0.04 × 10²¹ V/m² where it is small."]}, "run_times": {"this_property": ["Our DFT code, r²SCAN single point with electric field gradients, 2 runs (8 atoms, spin-polarised): 28 s (1,694 k-points) and 61 s (3,528 k-points) on 16 vCPUs (AMD EPYC).", "Our DFT code, r²SCAN single point (8 atoms, 1,152 k-points, spin-polarised): 28 s on 16 vCPUs (AMD EPYC).", "Together these used 31 vCPU-minutes."]}}